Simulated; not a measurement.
{"step": "Rh(acac)(CO)2* → Rh(CH3C(O)CHC(CH2)O)(CO)2* + H*", "covered_by": "NH*, 6 in the cell, or 3.8 a nm²", "abbreviations": {"acac": "acetylacetonate, C5H7O2"}, "face": "Rh(111)", "about": "Part of a network of reactions for the thermal atomic layer deposition of Rh on itself. The slab was cut from the crystal at rev-vdW-DF2's lattice (a = 3.811 Å), and is 6.6 Å thick, with its lowest 50% of atoms held. In rev-vdW-DF2's tests of this slab with Cl, CO and an adatom, a finer k-mesh than the energies' moved an energy of adsorption by up to 0.01 eV (0.6%), a wider cell (where the site was the same) by 0.04 eV (2.1%), and more held layers by 0.06 eV (3.0%), where the percentages are of those energies' mean size. The clean slab has no moment in rev-vdW-DF2, but r²SCAN+rVV10 has a magnetic state that is 3 meV an atom lower, which isn't used.", "method": "Plane-wave PAW DFT in our DFT code. rev-vdW-DF2 made the structures and vibrations, from starts that learned potentials proposed, and r²SCAN+rVV10, optB88-vdW and RPBE are single points on those structures. optB88-vdW is close kin to rev-vdW-DF2, so their agreement shows little. RPBE has no dispersion, so it binds large fragments too weakly, to the slab and to each other. A star marks what is adsorbed. Energies are electronic, with no zero-point energy unless they say so. PET-MAD ran with D3 dispersion. The slab is Rh100, with its lowest 50 atoms held, in a cell of 1.57 nm² by 25 Å, with a dipole correction. Its k-mesh is 2×2 shifted for structures and 3×3 for energies, which are extrapolated from a Gaussian smearing of 0.2 eV. Each energy had a search for lower electronic states. rev-vdW-DF2's also tested for a magnet, and the other methods have spin only where it found one. In a bond or a structure the slab's atoms are marked (s) and the layer's (l), and z is from the slab's highest atom under the layer alone. Atoms count as bonded within 1.22 times the sum of their covalent radii plus 0.1 Å, and hollows of different stacking aren't told apart. Wavenumbers are with the slab held still, so by the reduced mass the stretch of a bond to one of its atoms is too low, by up to about half where that atom is much the lighter. The layer is held still too, so the stretch of a heavy atom's bond to one of its light atoms can be several times too low. The layer's copies are spectators, and whatever the equation names is added to them. Every structure has that same count, which stay whole on the slab but are arranged anew, and its energy is taken against the layer alone, as its own search arranged it, which needn't be the lowest way. What is added can squeeze the spectators into the rest of a small cell, which can cost more than on a wide face at this coverage. Only a metal atom that is added, bare or in a complex, may bond to spectators, and not if one of its ligands is their like. Any other bond to one counts as another species, and so as another step. Whether such a layer would form, or last at a process's temperature, isn't tested here. Each reactant and product is at its lowest found, in a cell of its own with the whole layer. But Rh(acac)(CO)2* was sought by landing the free molecule, so a lower form may lie behind a barrier. A path may pass through such a form, and the values still count from the given one.", "the_layer_alone_in_rev-vdW-DF2": {"copies_by_their_bonds": {"N to 3 Rh": 6}}, "search": "The learned potential PET-MAD began 18 scans and 40 guesses with the bonds half made, tried tops in 64 further arrangements of the spectators, and refined the lowest. DFT tried 3 of its lowest paths, and a lower one may exist. Moves between sites, of the spectators too, are taken to be faster than the step.", "known_errors": ["Against 15 barriers of small molecules on Ru, Rh, Ir and NiAl, derived from measurements (three are those of functionals that match molecular beams, one of them RPBE), the mean absolute error was 0.41 eV (46% of the mean size) in rev-vdW-DF2, 0.50 (55%) in r²SCAN+rVV10, 0.35 (39%) in optB88-vdW and 0.16 (18%) in RPBE. On average rev-vdW-DF2 put the 7 from the gas 0.56 eV (77%) too low, the 5 splittings on the surface 0.29 eV (31%) too low and the 3 recombinations 0.28 eV (22%) too high. In rev-vdW-DF2, 29 differences between them of over 0.2 eV (0.87 on average) were 58% off, and 86% had the right sign. So rev-vdW-DF2 missed our pass mark (0.2 eV and 25%, with differences under 50% off and 85% right in sign). RPBE met it. Trends between faces are barely tested. No measured case had a halogen, a precursor or a large ligand, or was on Mo or a silicide.", "In all 26 whole reactions that were checked against tabulated enthalpies (of metal halides, carbonyls and RuO₄), all four methods put the way from the gaseous precursor to the film too far uphill, by a mean 1.6 to 1.9 eV a molecule (47% to 57% of the mean size). Their spread doesn't show this error, and how it's shared among the steps is unknown.", "That check is of clean faces. Among spectators only two values were checked, water's binding among O on Ru and CO's barrier to burning among O on Rh (with 0.44 of a layer, against the measured 0.5), and the mean absolute error was 0.18 eV (20% of the mean size) in rev-vdW-DF2, 0.33 (37%) in r²SCAN+rVV10, 0.18 (21%) in optB88-vdW and 0.27 (30%) in RPBE. These are too few for a pass.", "A lower arrangement may exist. A fragment that is no step's reactant has seldom had such a start.", "Of 161 random states and tops on covered faces, a search twice as long from another seed found one lower by over 0.1 eV for 29 (18%), by 1.12 eV at most, and only a higher one for 25. It found one for 1 of the 2 that had none.", "In 14 random cases with no spin in the narrower cells, VASP's r²SCAN+rVV10 gave the saddles' heights over their two ends within 0.008 eV of this program's on average (1.0% of their mean size), and 0.04 eV at worst."], "outcome": "The top is a saddle that was converged on DFT's forces, with a negative curvature along its mode. DFT relaxations from its two sides gave the structures before and after it. Those could stop at 0.05 eV/Å, so either may be a shelf and no true minimum.", "top_above_the_reactants_eV": {"covered": {"rev-vdW-DF2": 0.38, "r²SCAN+rVV10": 0.33, "optB88-vdW": 0.51, "RPBE": 0.6, "range": "0.27 eV, 59% of their mean size (0.18 eV without RPBE)"}, "clean": {"rev-vdW-DF2": 0.35, "r²SCAN+rVV10": 0.33, "optB88-vdW": 0.43, "RPBE": 0.42}}, "top_above_the_free_molecule_eV": {"covered": {"rev-vdW-DF2": -2.45, "r²SCAN+rVV10": -3.14, "optB88-vdW": -2.41, "RPBE": 0.36, "range": "3.50 eV, 167% of their mean size (0.73 eV without RPBE)", "signs": "differ, but only by RPBE's"}, "clean": {"rev-vdW-DF2": -2.92, "r²SCAN+rVV10": -3.62, "optB88-vdW": -2.84, "RPBE": -0.25}}, "rise_of_the_top_from_the_clean_face_eV": {"rev-vdW-DF2": 0.47, "r²SCAN+rVV10": 0.49, "optB88-vdW": 0.44, "RPBE": 0.61, "range": "0.17 eV, 34% of their mean size (0.05 eV without RPBE)", "signs": "agree"}, "entrance": "PET-MAD pressed the molecule through the layer onto the slab and lifted it off in several ways, and DFT relaxed only the highest point of the lowest one or two, with the height of its centre held and springs that keep its bonds from stretching far, which can raise it. A point whose layer then moved by over 0.8 Å is passed over, so the easiest way in may be lower. It lay 3.2 Å from the slab, and at -0.80 eV against the free molecule in rev-vdW-DF2. So no clear barrier over the gas was seen, but the potential may hide one further in.", "rates": {"about": "By transition-state theory, at kT/h over the highest in free energy of the top and the two sides, with no tunnelling, diffusion or count of equivalent paths. Where two fragments meet, a constant is per site, and is to be multiplied by both coverages. The adsorbate's atoms vibrate harmonically on a rigid slab, with imaginary modes and those under 50 cm⁻¹ raised to that, which understates the entropy of what is loosely bound. They leave out the layer's own vibrations and the entropy of its arrangements. The products apart have no energy here, so no rise to them is counted.", "°C": [200, 300, 400], "forward": {"rev-vdW-DF2_zero_point_change_to_the_top_eV": -0.16, "rev-vdW-DF2_prefactor_over_the_top_at_300_°C_per_s": "1.5e+12", "log10_rate_constant_per_s": {"rev-vdW-DF2": [9.8, 10.2, 10.6], "r²SCAN+rVV10": [10.4, 10.7, 11.0], "optB88-vdW": [8.4, 9.1, 9.6], "RPBE": [7.4, 8.3, 8.9], "range": [3.0, 2.4, 2.1], "range_without_RPBE": [2.0, 1.6, 1.4]}}, "from_the_gas": {"about": "Of an ideal gas that is trapped at every collision, and then either leaves or takes this step, on 15 sites a nm². It assumes a free way to where the path begins, which may be a ready hole in the layer, so the real chance may be orders of magnitude lower.", "collisions_per_site_and_s_at_10_Pa": [5000.0, 4600.0, 4200.0], "log10_chance_per_collision_if_the_way_in_is_free": {"rev-vdW-DF2": [0.0, 0.0, 0.0], "r²SCAN+rVV10": [0.0, 0.0, 0.0], "optB88-vdW": [0.0, 0.0, 0.0], "RPBE": [-9.4, -9.0, -8.6], "range": [9.4, 9.0, 8.6], "range_without_RPBE": [0.0, 0.0, 0.0]}}}, "in_rev-vdW-DF2": {"apart": {"Rh(acac)(CO)2*": "Rh to 3 Rh; C to 1 Rh (×3)"}, "along_the_path": {"before": {"eV_against_the_top_on_the_structures_mesh": -0.4, "parting_C11–H13_Å": 1.1, "bonded": "Rh to 3 Rh; C to 1 Rh (×3)"}, "top": {"eV_against_the_top_on_the_structures_mesh": 0.0, "parting_C11–H13_Å": 1.39, "bonded": "Rh to 3 Rh; C to 1 Rh (×5); H to 2 Rh"}, "after": {"eV_against_the_top_on_the_structures_mesh": -0.56, "parting_C11–H13_Å": 3.05, "bonded": "Rh to 3 Rh; C to 1 Rh (×4); H to 3 Rh"}}, "at_the_top": {"bonds_to_the_slab_Å": {"Rh1–Rh(s)": [2.56, 2.69, 2.8], "C8–Rh(s)": [2.22], "C10–Rh(s)": [2.45], "C11–Rh(s)": [2.32], "H13–Rh(s)": [1.75, 2.01], "C16–Rh(s)": [1.96], "C18–Rh(s)": [1.94]}, "own_bonds_Å": {"C2–C6": 1.51, "Rh1–O7": 2.16, "C6–O7": 1.27, "C6–C8": 1.45, "C8–C10": 1.48, "C10–C11": 1.47, "C11–H13": 1.39, "Rh1–O15": 2.1, "C10–O15": 1.29, "Rh1–C16": 2.0, "C16–O17": 1.19, "Rh1–C18": 2.03, "C18–O19": 1.18}, "bader_charge_e": -0.56, "bader_charges_e": {"Rh1": 0.62, "C2": 0.01, "C6": 0.8, "O7": -1.1, "C8": -0.11, "C10": 0.73, "C11": -0.11, "O15": -1.08, "C16": 0.82, "O17": -1.11, "C18": 0.82, "O19": -1.1}, "work_function_eV": {"the_layer_alone": 4.21, "with_it": 4.3}, "wavenumbers_cm-1": "632i 54 64 78 89 96 104 130 148 159 171 209 220 225 231 247 265 283 381 386 396 403 425 437 449 471 511 543 565 652 659 778 873 904 929 983 995 1035 1075 1153 1214 1336 1351 1387 1396 1405 1423 1469 1486 1767 1785 2929 2988 2998 3002 3033 3070", "to_the_nearest_spectators_Å": ["O7–H(l) 2.40", "H13–N(l) 3.07", "H13–N(l) 3.44"], "structure_Å": "Rh1 0.00 0.00 2.11; C2 -4.15 -1.04 3.29; H3 -4.21 -0.84 4.38; H4 -5.08 -0.71 2.81; H5 -4.03 -2.13 3.16; C6 -2.95 -0.30 2.76; O7 -1.82 -0.84 2.92; C8 -3.16 1.02 2.20; H9 -4.16 1.41 2.41; C10 -2.10 2.05 2.35; C11 -2.53 3.45 2.36; H12 -3.58 3.61 2.64; H13 -2.52 4.30 1.26; H14 -1.82 4.08 2.91; O15 -0.89 1.80 2.72; C16 0.76 -1.85 2.00; O17 1.12 -2.59 2.86; C18 1.84 0.86 2.05; O19 2.48 1.21 2.98; Rh(s) 0.48 -1.69 0.07; Rh(s) -0.92 0.67 -0.19; Rh(s) 1.81 0.73 0.11; Rh(s) -3.58 0.67 0.05; Rh(s) -2.26 3.02 0.10; Rh(s) -3.61 5.38 -0.04; H(l) -2.17 -3.09 2.17; N(l) -4.99 6.12 1.17; N(l) 0.35 6.18 1.22"}}, "run_times": ["a search for a fragment's layers with the learned potential PET-MAD (162 atoms): 2,649 s on 16 vCPUs (AMD EPYC).", "anneals by molecular dynamics, and relaxations with a learned potential, and not DFT (112 atoms): 134 s on one shared H100.", "relaxations with a learned potential, and not DFT (112 atoms): 1 s on one shared H100.", "rev-vdW-DF2 relaxation of a slab in our DFT code, 4 runs (112 atoms): 78 to 91 s each on 16 vCPUs (AMD EPYC).", "rev-vdW-DF2 single point on a slab in our DFT code, with a search for lower electronic states, 4 runs (112 to 131 atoms): 61 to 1,291 s each on 16 vCPUs (AMD EPYC).", "a search for a fragment's poses with the learned potential PET-MAD (119 atoms): 940 s on 16 vCPUs (AMD EPYC).", "a search for a step's saddles with the learned potential PET-MAD, 2 runs (119 to 131 atoms): 984 to 1,053 s each on 16 vCPUs (AMD EPYC).", "a search for a fragment's poses among spectators with the learned potential PET-MAD (131 atoms): 1,022 s on 16 vCPUs (AMD EPYC).", "rev-vdW-DF2 search for a saddle and its ends in our DFT code, with the learned potential PET-MAD choosing the steps (131 atoms): 2,955 s on 16 vCPUs (AMD EPYC).", "r²SCAN+rVV10 single point on a slab in our DFT code, with a search for lower electronic states, 2 runs (112 to 131 atoms): 282 to 490 s each on 16 vCPUs (AMD EPYC).", "optB88-vdW single point on a slab in our DFT code, with a search for lower electronic states, 2 runs (112 to 131 atoms): 129 to 229 s each on 16 vCPUs (AMD EPYC).", "RPBE single point on a slab in our DFT code, with a search for lower electronic states, 2 runs (112 to 131 atoms): 79 to 139 s each on 16 vCPUs (AMD EPYC).", "rev-vdW-DF2 force constants of an adsorbate by finite differences in our DFT code, 4 runs (131 atoms): 1,216 to 1,586 s each on 16 vCPUs (AMD EPYC)."]}